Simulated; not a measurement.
{"formula": "Ti4C2SbTe", "space_group": "P-6m2", "property": "plasma frequency and Fermi velocity", "method": {"name": "r²SCAN", "program": "The DFT code and BoltzTraP2 26.3.1", "known_error": "In our tests on 28 metals, its plasma frequencies missed the measured ones by 13% in the median and were mostly too high, most of all in the magnets Fe and FeSn, at 1.7 and 2.6 times the measured."}, "notes": ["BoltzTraP2 interpolated the bands from 176 irreducible k-points. The sums over the Fermi surface are at 300 K, without spin–orbit coupling. The plasma frequency is Drude's, unscreened. All electrons are taken to have one mean free path λ, which isn't calculated. Correlations that make electrons heavier are left out."], "structure": {"cell": {"a": 3.298, "c": 12.763}, "sites": [["Ti", "2g", 0, 0, 0.3372], ["Ti", "2h", "1/3", "2/3", 0.1707], ["C", "2i", "2/3", "1/3", 0.2539], ["Sb", "1a", 0, 0, 0], ["Te", "1d", "1/3", "2/3", 0.5]], "relaxed_in": "r²SCAN", "starting_structure": "a calculated one from the Open Quantum Materials Database"}, "values": {"plasma_frequency_eV": 3.9, "rms_fermi_velocity_1e5_m_per_s": 4.2, "resistivity_times_mean_free_path_1e-16_ohm_m2": 14.5, "lowest_plasma_frequency_eV": 3.1, "highest_plasma_frequency_eV": 4.25, "resistivity_times_mean_free_path_along_best_axis_1e-16_ohm_m2": 11.8, "resistivity_times_mean_free_path_along_worst_axis_1e-16_ohm_m2": 26.6}, "ground_state": {"method": "r²SCAN", "program": "dft", "energy_above_hull_meV_per_atom": 63, "magnetic_order": "none"}, "notes_on_the_results": {"notes": ["The plasma frequency is 4.25 eV in the ab plane and 3.10 along c, with a root mean square of 3.90. On their own k-mesh, these sums have 0.50 states per eV and atom at the Fermi level.", "The resistivity times λ is 11.8 × 10⁻¹⁶ Ω m² in the ab plane and 26.6 along c, with a harmonic mean of 14.5."]}, "run_times": {"this_property": ["r²SCAN single point with band energies, 2 runs (8 atoms, 432 k-points): 10 s (bands at 72 k-points) and 15 s (bands at 176 k-points) on 4 vCPUs (AMD EPYC).", "r²SCAN single point with band energies (8 atoms, 432 k-points, bands at 320 k-points): 11 s on 16 vCPUs (AMD EPYC).", "BoltzTraP2, band interpolation and Boltzmann transport, 2 runs (8 atoms, 8 bands): 5 s (176 irreducible k-points) and 6 s (72 irreducible k-points) on 4 vCPUs (AMD EPYC).", "Together these used 5.3 vCPU-minutes."]}}